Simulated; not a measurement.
{"formula": "Ca6NbO8", "space_group": "Fm-3m", "property": "a calculation that gave no result", "of": {"calculation": "magnetocrystalline anisotropy", "settings": {"functional": "r2SCAN", "self-consistent": false}}, "method": {"name": "magnetocrystalline anisotropy, for the crystal as relaxed in r²SCAN", "program": "dft"}, "notes": ["The remaining notes are on the crystal's structure and ground state.", "r²SCAN can choose the wrong magnetic order, or give one to a crystal that really has none."], "caution": "The crystal's structure or ground state is in some doubt; see the notes after the results.", "structure": {"cell": {"a": 9.494}, "sites": [["Ca", "24d", 0, 0.25, 0.25], ["Nb", "4a", 0, 0, 0], ["O", "8c", 0.25, 0.25, 0.25], ["O", "24e", 0.2199, 0, 0]], "relaxed_in": "r²SCAN", "starting_structure": "a calculated one from the Alexandria database"}, "ground_state": {"method": "r²SCAN", "program": "dft", "energy_above_hull_meV_per_atom": 53, "magnetic_order": "antiferromagnetic"}, "notes_on_the_results": {"notes": ["The anisotropy is not settled, since the spins' response to spin–orbit coupling could not be solved in second variation. Self-consistent runs, which don't need that response, weren't made.", "The remaining notes are on the crystal's structure and ground state.", "In its magnetic order, a distortion strains the crystal by up to 0.6% and shifts atoms by up to 0.06 Å, which is averaged out in the structure that is given.", "Without a U, the gap in r²SCAN of a compound with moments on an open d shell can be several times too narrow."]}, "run_times": {"this_calculation": ["r²SCAN single point with force-theorem magnetic anisotropy, stopped by an error (30 atoms, 32 k-points, spin-polarised): 37 s on 16 vCPUs (AMD EPYC).", "r²SCAN single point (30 atoms, 32 k-points, spin-polarised): 28 s on 4 vCPUs (AMD EPYC).", "pymatgen, Ewald sums of magnetic dipoles: 1 s on 4 vCPUs (AMD EPYC).", "Together these used 12 vCPU-minutes."]}}